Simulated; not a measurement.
{"formula": "NpMo2O6", "space_group": "P4_2/mnm", "property": "orbital make-up of the electronic states", "method": {"name": "r²SCAN+U (U = 1 eV on Np and 2.7 eV on Mo), with Löwdin's projections of the states", "program": "dft", "known_error": "We haven't tested it with a U on an f shell, and without a U another choice of orbitals often changes a share by 10 to 60% of itself, and typically moves a centre by 0.1 eV, or by 0.3 for an early metal's d and 0.7 for a metal's p."}, "notes": ["The DFT code projects the states on free atoms' orbitals, made orthogonal by Löwdin's method, and our own script averages over energy, so counts and shares are approximate.", "A shell's centre is the mean energy of the middle 80% of its filled states, over all its element's atoms, and its marks are the means around their 10% and 90% points. Its count includes its share of the bonds, so a formally empty shell has one too.", "What a shell has below the lowest energy that is counted, as in the 2s bands of N, O and F, is left out, so its count can be short.", "Energies are from the Fermi level, and states are counted down to −12 eV. A shell may have gaps between its marks, so its centre is a mean and needn't be a level. Weight in a distant band can pull a mark far out, and the centre too.", "The U lowers the filled states of the shell that it acts on and raises the empty ones, so these figures depend on its size.", "In reality the 5f states of Np are much changed by spin–orbit coupling and by correlation, which are left out, so their figures are only a rough guide.", "Densities of states are of both spins, and are converged to about 5%, except beside narrow peaks and in dips. Those at the Fermi level are averaged over about 0.1 eV, so beside a steep edge they take in its tail.", "The rest of the states lies in shells that aren't named, such as most elements' outer s, or in no orbital, as between the atoms. Most metals' empty p shells aren't projected on, so their neighbours' counts and shares take in part of that weight.", "The d shell of Np is wide enough to take in part of the neighbours' states, so its weight in the filled states and at the Fermi level can be too high.", "The remaining notes are on the crystal's structure and ground state.", "The ground state's moments on neptunium are the spins alone, without the orbital moments that spin–orbit coupling brings. The real moments on neptunium, and their order, may be quite different, or they may vanish.", "r²SCAN+U can choose the wrong magnetic order, or give one to a crystal that really has none."], "caution": "The crystal's structure or ground state is in some doubt; see the notes after the results.", "structure": {"cell": {"a": 4.846, "c": 9.778}, "sites": [["Np", "2a", 0, 0, 0], ["Mo", "4e", 0, 0, 0.3325], ["O", "4f", 0.3165, 0.3165, 0], ["O", "8j", 0.2991, 0.2991, 0.327]], "relaxed_in": "r²SCAN+U (U = 1 eV on Np and 2.7 eV on Mo)", "starting_structure": "a calculated one from the Alexandria database"}, "values": {"filled_shells": {"Np 6d": {"electrons_per_atom": 1.5, "centre_eV": -5.34, "lower_mark_eV": -6.8, "upper_mark_eV": -2.7}, "Np 5f": {"electrons_per_atom": 3.7, "centre_eV": -2.02, "lower_mark_eV": -4.8, "upper_mark_eV": -0.8}, "Mo 4d": {"electrons_per_atom": 3.8, "centre_eV": -3.85, "lower_mark_eV": -6.7, "upper_mark_eV": -0.7}, "O 2p": {"electrons_per_atom": 4.8, "centre_eV": -4.5, "lower_mark_eV": -6.4, "upper_mark_eV": -2.6}}, "states_at_the_fermi_level_per_eV_per_atom": 0.19, "mean_states_per_eV_per_atom_in_ranges_from_the_fermi_level": {"−1.5 to 0 eV": 0.39, "−0.3 to 0 eV": 0.21, "0 to 0.3 eV": 0.18, "0 to 1.5 eV": 0.3}, "shares_at_the_fermi_level_percent": {"Mo 4d": 46, "O 2p": 25, "Np 5f": 24, "Np 6d": 2, "the rest": 2}, "states_at_the_fermi_level_per_eV_per_atom_of_its_element": {"Np 6d": 0.042, "Np 5f": 0.42, "Mo 4d": 0.4, "O 2p": 0.071}}, "ground_state": {"method": "r²SCAN+U", "program": "dft", "energy_above_hull_meV_per_atom": 106, "magnetic_order": "ferromagnetic"}, "notes_on_the_results": {"notes": ["Within 1.5 eV of the Fermi level the density of states, per eV and atom and averaged over about 0.1 eV, is highest (0.83) at −1.00 eV. It stays above half of that from −1.83 to −0.88 eV, which reaches beyond those 1.5 eV. Within 1.5 eV of the Fermi level it is lowest (0.13) at the upper end of that range.", "The remaining notes are on the crystal's structure and ground state.", "The electrons with a U may settle in several states, and this is the lowest that a search found in this cell.", "A U works against bonds between atoms of Mo or W, and favours moments in their place. In this crystal, atoms of Mo or W have moments, and their polyhedra share edges or faces. Not all such neighbours really bond. But if these do, their moments, their couplings and the gap may be false, and a form with shorter bonds may be more stable. An oxide may also seem much more stable than it is: of 36 with such moments, the U lowered the energy above the hull in 28, and by over 100 meV per atom in 11.", "The crystal comes out as a metal with its U, which suits insulators: a U favours moments, and an order of charges or orbitals that would open a gap can be missed."]}, "run_times": {"this_property": ["r²SCAN+U single point with density of states (18 atoms, 256 k-points, 1,372-point k-mesh for the density of states, spin-polarised): 2.1 min on 16 vCPUs (Intel Xeon)."]}}